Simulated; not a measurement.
{"formula": "Li2CO3", "space_group": "C2/c", "property": "relaxed structure and ground state", "method": {"name": "revPBE+D3", "program": "dft", "in_general": "The crystal is relaxed with density functional theory in a plane-wave PAW code, using revPBE+D3, with spin. That is revPBE, a GGA functional, with the D3(BJ) correction for dispersion forces. DFT starts from a learned potential's guess (PET-MAD or PET-OMat) where that lies near the starting structure, and from the starting structure too where the guess goes far. A few collinear magnetic orders are tried wherever a moment survives, and the relaxation keeps the starting symmetry unless such an order lowers it. All this is at 0 K, for perfectly ordered crystals, without zero-point energy, spin–orbit coupling or a Hubbard U."}, "structure": {"cell": {"a": 8.412, "b": 4.995, "c": 6.087, "beta": 115.71}, "sites": [["Li", "8f", 0.1953, 0.0563, 0.3293], ["C", "4e", 0, 0.5691, 0.25], ["O", "4e", 0, 0.8258, 0.25], ["O", "8f", 0.1469, 0.4379, 0.3103]], "relaxed_in": "revPBE+D3", "starting_structure": "a measured one from the Crystallography Open Database", "before_relaxation": {"space_group": "C2/c", "cell": {"a": 8.353, "b": 4.974, "c": 6.189, "beta": 114.68}, "sites": [["Li", "8f", 0.1955, 0.0557, 0.3312], ["C", "4e", 0, 0.5676, 0.25], ["O", "4e", 0, 0.8231, 0.25], ["O", "8f", 0.1468, 0.4366, 0.3136]]}}, "values": {"volume_Å3_per_atom": 9.6, "density_g_per_cm3": 2.13, "formation_energy_eV_per_atom": -1.898, "band_gap_eV": 5.17, "least_direct_gap_eV": 5.26, "magnetic_order": "none"}, "measured": ["Measured at an unlisted temperature: a = 8.353 Å, b = 4.974 Å, c = 6.189 Å and β = 114.68° (Idemoto et al., Journal of Physics and Chemistry of Solids, 1998; COD 9009642). The relaxed volume is 1.4% smaller. In the measured cell, the relaxed fractional coordinates put every atom within 0.03 Å of its measured place."], "notes_on_the_results": {"notes": ["Relaxed Li₂CO₃: space group C2/c, 12 atoms in the primitive cell, 9.60 Å³ per atom, 2.13 g/cm³", "Neighbours: Li has 4 O at 1.89 to 2.01 Å [LiO₄ tetrahedron, angles 94 to 117°]. C has 3 O (1 at 1.28 and 2 at 1.30 Å). O1 has 1 C at 1.28 Å and 2 Li at 1.89 Å. O2 has 1 C at 1.30 Å and 3 Li (1 at 1.94, 1 at 1.95 and 1 at 2.01 Å). The shortest Li–Li distance is 2.69 Å.", "Formation energy: −1.898 eV per atom, from bcc Li (space group Im-3m), graphite (space group P6_3/mmc) and O₂ molecules.", "Magnetism: no moments survive from a start with parallel spins.", "Band gap (revPBE+D3): 5.17 eV, indirect, from a point near k = (0, 0.65, 0) to Γ. The least direct gap is 5.26 eV, at Γ. Here k is in the reciprocal axes of the conventional cell."]}, "run_times": {"this_calculation": ["revPBE+D3 single point, 2 runs (12 atoms): 3 s (72 k-points, spin-polarised) and 4 s (320 k-points) on 4 vCPUs (AMD EPYC).", "revPBE+D3 relaxation (12 atoms, 72 k-points, 9 steps): 11 s on 4 vCPUs (AMD EPYC).", "revPBE+D3 single point with band energies, 2 runs (12 atoms, 72 k-points): 2 s (bands at 15 k-points) and 5 s (bands at 181 k-points) on 4 vCPUs (AMD EPYC).", "s-dftd3, D3 dispersion energies at several volumes (12 atoms): 1 s on 4 vCPUs (AMD EPYC).", "Together these used 1.7 vCPU-minutes."]}}